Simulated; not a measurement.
{"formula": "Ru2O3F3", "space_group": "R-3", "property": "Mössbauer parameters", "of": {"nucleus": "99Ru"}, "method": {"name": "r²SCAN", "program": "dft", "known_error": "In our tests its isomer shifts missed 11 measured ones by 0.06 mm/s on average, of a range of 1.9."}, "notes": ["The parameters are for atoms at rest. Velocities are for the γ ray of 89.4 keV. The coupling is eQVzz, for the excited level's tabulated quadrupole moment Q of +231 mb (Stone, IAEA, INDC(NDS)-0833, 2021). A site's number counts its element's sites in the structure's order.", "The hyperfine field rests on the calculated magnetic order, leaves out its orbital and dipolar parts, which can be as large, and isn't given as a value. In our tests on two oxides, with parallel spins, it was 0.9 and 2.9 times the measured one.", "The isomer shift is against Ru metal, from the density at the nucleus by a straight line that is fitted to the measured shifts of 11 sites. Four of those are complex ions, which we calculated in salts of our own choice. We haven't compared this nucleus's calculated couplings with measured ones.", "The gradients are those of the magnetic state, whose order, uneven filling of the orbitals or slight distortion can give a site a gradient or an asymmetry that the structure's symmetry forbids.", "The gradient at Ru depends on how its open d shell is filled, which spin–orbit coupling, left out here, can change. In our tests on four salts of Fe with nearly degenerate d orbitals, the splittings were mostly 1.6 to 3 times too large.", "A range runs over a site's atoms, which the magnetic state makes differ.", "The remaining notes are on the crystal's structure and ground state.", "r²SCAN can choose the wrong magnetic order, or give one to a crystal that really has none."], "caution": "The crystal's structure or ground state is in some doubt; see the notes after the results.", "values": {"sites": {"Ru1": {"isomer_shift_mm_per_s": -0.13, "quadrupole_coupling_mm_per_s": -0.23, "Vzz_1e21_V_per_m2": -2.99, "asymmetry": 0.51, "Vzz_axis": "at 14° to its shortest bond (to O)", "contact_hyperfine_field_T": null}, "Ru2": {"isomer_shift_mm_per_s": {"from": -0.29, "to": -0.15}, "quadrupole_coupling_mm_per_s": {"from": -0.84, "to": 0.42}, "Vzz_1e21_V_per_m2": {"from": -10.8, "to": 5.4}, "asymmetry": {"from": 0.49, "to": 0.73}, "contact_hyperfine_field_T": null}}, "mean_isomer_shift_mm_per_s": -0.18}, "structure": {"cell": {"a": 10.445, "c": 12.703}, "sites": [["Ru", "6c", 0, 0, 0.2338], ["Ru", "18f", 0.0004, 0.4964, 0.2371], ["O", "18f", 0.025, 0.8609, 0.165], ["O", "18f", 0.0351, 0.7717, 0.4637], ["F", "18f", 0.0257, 0.8622, 0.6632], ["F", "18f", 0.0387, 0.7765, 0.9627]], "relaxed_in": "r²SCAN", "starting_structure": "a calculated one from the Alexandria database"}, "ground_state": {"method": "r²SCAN", "program": "dft", "energy_above_hull_meV_per_atom": 23, "magnetic_order": "antiferromagnetic"}, "notes_on_the_results": {"notes": ["At Ru1 the calculation gives a contact hyperfine field of size 38.2 T.", "At Ru2 the calculation gives a contact hyperfine field of size 1.4 to 38.7 T.", "By Löwdin's projections, Ru1's d orbitals hold 6.00 electrons, and dxy + dx²−y² − (dxz + dyz)/2 − dz² is −0.03, with z along the axis of Vzz; Ru2's d orbitals hold 6.12 electrons, and dxy + dx²−y² − (dxz + dyz)/2 − dz² is −0.28, with z along the axis of Vzz. These counts move charge from anions to cations, so they compare only between sites with like neighbours, and to about 0.03 electron. A positive imbalance makes Vzz more positive, but uneven p orbitals, which aren't counted, often outweigh it.", "The remaining notes are on the crystal's structure and ground state.", "In its magnetic order, a distortion strains the crystal by up to 0.4% and shifts atoms by up to 0.09 Å, which is averaged out in the structure that is given.", "Without a U, the gap in r²SCAN of a compound with moments on an open d shell can be several times too narrow.", "The ground state leaves out spin–orbit coupling, which is strong on Ru, and can change or remove the moments, and with them the order and any gap."]}, "run_times": {"this_property": ["r²SCAN single point with electric field gradients (32 atoms, 96 k-points, spin-polarised): 2.6 min on 16 vCPUs (AMD EPYC).", "r²SCAN single point (32 atoms, 96 k-points, spin-polarised): 2.9 min on 16 vCPUs (AMD EPYC).", "Together these used 87 vCPU-minutes."]}}